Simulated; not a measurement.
{"formula": "In2PaCl6", "space_group": "P2_1/c", "property": "magnetic ground state among collinear orders", "method": {"name": "r²SCAN+rVV10", "program": "dft", "known_error": "On compounds of Ce, Yb and the actinides in our tests, it told rightly whether a magnet has a net moment or is an antiferromagnet in 29 of 41, and gave moments to 30 of 43 that have no magnetic order. Its competing phases and elements may have used any of our builds. Put on one zero, their energies agreed within 0.13 meV per atom in nine of ten, but about one magnetic run in fifty ended in another state."}, "notes": ["The moments are spins alone, and a site's is that within a sphere whose radius is about 0.4 of its atom's shortest bond.", "The values with spin–orbit coupling rest on a further run, with no atom moved and the spins started along c. All the others leave it out.", "Few compounds of Pa have been made, so a missing competing phase is likelier than usual.", "A partly filled 5f shell has several states in r²SCAN, and a calculation can end in one that is up to 0.1 eV per atom above the lowest, with another gap and another ranking of the magnetic orders.", "The moments on protactinium are the spins alone, without the orbital moment, which opposes the spin and is usually as large or larger. The real moments on protactinium, and their order, may be quite different, or they may vanish.", "r²SCAN puts the filled 5f levels of protactinium too high and the empty ones too low, so the real gap may be much wider than r²SCAN's, as it was by 1.5 to 2 eV in our tests of three dioxides.", "With spin–orbit coupling a gap in r²SCAN+rVV10 is usually too narrow, so it needn't be nearer the real one than the gap without."], "caution": "Some of these results are doubtful; see the notes after them.", "structure": {"cell": {"a": 7.211, "b": 7.42, "c": 12.387, "beta": 124.68}, "sites": [["In", "4e", 0.2716, 0.0683, 0.7593], ["Pa", "2a", 0, 0, 0], ["Cl", "4e", 0.1734, 0.0103, 0.254], ["Cl", "4e", 0.2367, 0.7062, 0.039], ["Cl", "4e", 0.3375, 0.1972, 0.0359]], "relaxed_in": "r²SCAN+rVV10", "starting_structure": "a calculated one from the Alexandria database"}, "values": {"magnetic_order": "antiferromagnetic", "kind_of_order_is_decided_in_this_method": false, "net_moment_μB_per_formula_unit": 0.0, "site_moments_μB": {"Pa": [0.91, -0.91]}, "with_spin_orbit": {"sizes_of_spin_moments_μB": {"Pa": 0.84}}, "without_it_on_the_same_k_points": {"sizes_of_spin_moments_μB": {"Pa": 0.91}}, "list_of_orders": [{"order": "the ground state's order (spins opposed in 2/3 of the Pa–Pa pairs at 7.22 Å, all at 7.30 Å and none at 7.42 Å)", "energy_meV_per_magnetic_atom": -0.1}, {"order": "spins opposed in 2/3 of the Pa–Pa pairs at 7.22 Å, half at 7.30 Å and all at 7.42 Å", "energy_meV_per_magnetic_atom": -0.1}, {"order": "spins opposed in 1/3 of the Pa–Pa pairs at 7.22 Å, half at 7.30 Å and all at 7.42 Å", "energy_meV_per_magnetic_atom": -0.1}, {"order": "spins opposed in all of the Pa–Pa pairs at 7.22 Å, none at 7.30 Å and none at 7.42 Å", "energy_meV_per_magnetic_atom": -0.1}, {"order": "parallel spins", "energy_meV_per_magnetic_atom": 0}]}, "ground_state": {"method": "r²SCAN+rVV10", "program": "dft", "energy_above_hull_meV_per_atom": 4}, "notes_on_the_results": {"notes": ["By their coarse meshes of k-points, the list's energies can be several meV off.", "The crystal's relaxation moved far from the starting structure.", "The magnetic order is undecided, since the lowest states are too close to rank with confidence. One of them has a net moment of 1.0 μB per formula unit, and the values are for another. Spins are opposed in 2/3 of the Pa–Pa pairs at 7.22 Å and in all at 7.30 Å. The spins form alternating (001) layers, 5.1 Å apart. With its spins parallel, the net moment is 1.00 μB per formula unit, which counts the spin outside the spheres too. The spins lie 7.2 Å or more apart and hardly couple, so they would be paramagnetic at all but the lowest temperatures.", "This is the lowest state found from 14 collinear starts. The list's distances and energies, per Pa, are from rougher runs with fewer k-points, on the structure relaxed from parallel spins. With the full k-points, and relaxed only where that promised a gain, this state lies 0.1 meV per Pa below parallel spins. Relaxing this order promised next to no gain, so its structure is the one to which the parallel start relaxed. The gap depends on the order: in r²SCAN+rVV10 and on the same k-points, another state, with a net moment of 1.0 μB per formula unit, has a gap that is 0.07 eV narrower. The list leaves out further states, from −0.1 up."]}}